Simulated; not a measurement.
{"formula": "Sr2Al6O11", "space_group": "Pnnm", "property": "Seebeck coefficient against doping and temperature", "of": {"carriers": "holes"}, "method": {"name": "Boltzmann equation at a constant relaxation time, on HSE06's bands with spin–orbit coupling, as our own script fitted them to its levels and r²SCAN's", "program": "The DFT code and BoltzTraP2 26.3.1", "known_error": "In our only tests with gaps over 1 eV in r²SCAN, on three oxides and TiCoSb, whose gaps reach 2.2 eV, it fell short of all 14 measured coefficients, typically by a third. Our checks add no k-points between the lines that a note describes, so a value can occasionally be off by several times what they show, above all where many bands cross near an edge, as in a supercell."}, "notes": ["Each mass is that of one parabolic band with as many holes and the same conductivity or Seebeck coefficient.", "While one sign of carrier conducts, the coefficient depends on how the relaxation time changes with energy, and not on its length. The second set of values has scattering in proportion to the density of states, which in doped crystals missed measurements by more, nearly always falling short, and sometimes had the wrong sign.", "The highest power factor is sought among the dopings of 10¹⁷ to 10²¹ per cm³ that give the coefficient the carriers' own sign, and leave the Fermi level within 0.5 eV of the gap.", "Doping only moves the Fermi level in the static crystal's bands, which is crude at 10²¹ per cm³. Phonon drag and polarons are left out, and whether the crystal can be so doped or so heated isn't calculated.", "The remaining notes are on the crystal's structure and ground state.", "The gap in r²SCAN is typically 20 to 30% too narrow, by our tests."], "caution": "Some of these results are doubtful; see the notes after them.", "values": {"net_doping_per_cm3": [1e+18, 1e+19, 1e+20, 1e+21], "seebeck_coefficient_microvolt_per_K": {"300 K": [697, 498, 298, 76], "600 K": [711, 513, 312, 96], "900 K": [734, 535, 336, 132]}, "seebeck_coefficient_with_scattering_by_density_of_states_microvolt_per_K": {"300 K": [711, 512, 311, 80], "600 K": [713, 514, 314, 93], "900 K": [726, 527, 327, 116]}, "seebeck_coefficient_by_axis_microvolt_per_K": {"a": {"300 K": [694, 496, 295, 72], "600 K": [706, 508, 307, 88], "900 K": [720, 521, 322, 110]}, "b": {"300 K": [null, null, null, null], "600 K": [null, null, null, null], "900 K": [null, null, null, null]}, "c": {"300 K": [734, 535, 335, 119], "600 K": [762, 564, 364, 160], "900 K": [828, 629, 432, 245]}}, "conductivity_over_relaxation_time_1e18_per_ohm_m_s": {"300 K": [0.0026, 0.026, 0.26, 2.2], "600 K": [0.0018, 0.018, 0.18, 1.4], "900 K": [0.0013, 0.013, 0.13, 1.0]}, "conductivity_over_relaxation_time_by_axis_1e18_per_ohm_m_s": {"a": {"300 K": [0.0074, 0.074, 0.73, 6.0], "600 K": [0.0049, 0.049, 0.48, 3.7], "900 K": [0.0034, 0.034, 0.33, 2.5]}, "b": {"300 K": [null, null, null, null], "600 K": [null, null, null, null], "900 K": [null, null, null, null]}, "c": {"300 K": [0.00051, 0.0051, 0.052, 0.55], "600 K": [0.00048, 0.0048, 0.048, 0.46], "900 K": [0.00048, 0.0048, 0.048, 0.47]}}, "fermi_level_below_the_valence_band_top_eV": {"300 K": [-0.17, -0.11, -0.05, 0.03], "600 K": [-0.38, -0.26, -0.13, 0.01], "900 K": [-0.59, -0.41, -0.23, -0.03]}, "conductivity_mass_in_electron_masses": {"300 K": [11, 11, 11, 13], "600 K": [16, 16, 16, 20], "900 K": [22, 22, 22, 28]}, "seebeck_mass_in_electron_masses": {"300 K": [4.8, 4.8, 4.6, 2.6], "600 K": [2.7, 2.7, 2.6, 1.7], "900 K": [2.1, 2.1, 2.1, 1.7]}, "highest_power_factor_over_relaxation_time_1e10_W_per_m_K2_s": {"300 K": 3.0, "600 K": 2.3, "900 K": 2.2}, "doping_at_that_power_factor_per_cm3": {"300 K": 3e+20, "600 K": 3e+20, "900 K": 5e+20}, "seebeck_coefficient_at_that_power_factor_microvolt_per_K": {"300 K": 197, "600 K": 202, "900 K": 201}, "gap_of_these_bands_eV": 5.93}, "structure": {"cell": {"a": 4.883, "b": 21.936, "c": 8.404}, "sites": [["Sr", "4g", 0.0392, 0.1545, 0], ["Sr", "4g", 0.3818, 0.6386, 0], ["Al", "2a", 0, 0, 0], ["Al", "2c", 0, 0.5, 0], ["Al", "4e", 0, 0, 0.3331], ["Al", "8h", 0.0085, 0.4256, 0.321], ["Al", "8h", 0.1191, 0.286, 0.2054], ["O", "4g", 0.062, 0.2966, 0], ["O", "4g", 0.3294, 0.4551, 0], ["O", "4g", 0.3267, 0.0558, 0], ["O", "8h", 0.0033, 0.6537, 0.3187], ["O", "8h", 0.0246, 0.7843, 0.2629], ["O", "8h", 0.1504, 0.9513, 0.163], ["O", "8h", 0.1773, 0.5482, 0.1583]], "relaxed_in": "r²SCAN", "starting_structure": "a measured one from the Crystallography Open Database"}, "ground_state": {"method": "r²SCAN", "program": "dft", "energy_above_hull_meV_per_atom": 0, "magnetic_order": "none"}, "notes_on_the_results": {"notes": ["The holes are so heavy that they may hop rather than move in bands, which the calculation assumes.", "The bands are r²SCAN's, corrected by a fit to HSE06's own levels at 34 k-points. Near the edges the fit misses a point that is left out of it by about 1 meV, on average.", "The bands have a gap of 5.93 eV, against a gap of 4.93 eV in r²SCAN with spin–orbit coupling.", "The sums count the calculated bands' states within 1.2 eV of the band edges, with BoltzTraP2's limit on the Fermi function's argument (fd._FD_XMAX) set to 60. For the second set, our script finds the mean squared velocity at each energy in bins of 0.005 meV, on up to eight randomly shifted k-meshes.", "BoltzTraP2 interpolated the bands from 378 k-points that symmetry leaves distinct, and misses further points near the edges by about 1 meV. The crystal's lattice planes lie up to 21.9 Å apart, so each k-point near a band edge was put on a line of 16 across the zone, at right angles to those planes. As a check, the sums were repeated with lines of half as many, and with a Fourier series that is smoother from one line to the next, each time with other random shifts. That changes the given tables of Seebeck coefficients and conductivities by 5% or less, with a coefficient's size taken as at least 86 μV/K and at most 500. Any that it changes by over 5%, or doesn't give, is null, as is an axis's coefficient wherever its conductivity is. So is any mass or power factor that rests on one, or itself changes by over 10%, or whose best doping isn't settled. The values along an axis are null wherever it conducts under 2% as well as the best, since the fit's errors of a few meV can exceed the bands' own dispersion along it.", "The values without an axis are for grains of all orientations side by side. It can conduct under 5% as well along b as it does at best, so the coefficient there is of little use."]}, "run_times": {"this_property": ["r²SCAN+SOC single point with band energies, 5 runs (76 atoms, 12 k-points): from 51 s (bands at 4 k-points) to 2.7 min (bands at 38 k-points) on 16 vCPUs (AMD EPYC), summing to 9.8 min.", "Gaussian-process model of a hybrid's correction to the bands, 3 runs: 1 to 2 s each on 4 vCPUs (Intel Xeon), summing to 4 s.", "HSE06+SOC single point with band energies, 5 runs (76 atoms, 6 k-points, bands at 6 k-points, light settings): 6.2 to 7.8 min each on 32 vCPUs (Intel Xeon), summing to 35 min.", "r²SCAN+SOC single point with band energies, 8 runs (76 atoms, 12 k-points): from 4.2 min to 12 min (both of those: bands at 38 k-points) on 16 vCPUs (Intel Xeon), summing to 60 min.", "BoltzTraP2, band interpolation and Boltzmann transport, 3 runs (76 atoms, 39 bands): from 29 s (210 irreducible k-points) to 75 s (378 irreducible k-points) on 4 vCPUs (AMD EPYC), summing to 2.7 min.", "Together these used 37 vCPU-hours."]}}